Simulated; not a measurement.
{"formula": "LaPtZn2Ge", "space_group": "Imm2", "property": "plasma frequency and Fermi velocity", "method": {"name": "r²SCAN", "program": "The DFT code and BoltzTraP2 26.3.1", "known_error": "In our tests on 28 metals, its plasma frequencies missed the measured ones by 13% in the median and were mostly too high, most of all in the magnets Fe and FeSn, at 1.7 and 2.6 times the measured."}, "notes": ["BoltzTraP2 interpolated the bands from 320 irreducible k-points. The sums over the Fermi surface are at 300 K, without spin–orbit coupling. The plasma frequency is Drude's, unscreened. All electrons are taken to have one mean free path λ, which isn't calculated. Correlations that make electrons heavier are left out."], "structure": {"cell": {"a": 4.285, "b": 4.35, "c": 10.352}, "sites": [["La", "2a", 0, 0, 0], ["Pt", "2b", 0, 0.5, 0.2574], ["Zn", "2a", 0, 0, 0.6235], ["Zn", "2b", 0, 0.5, 0.7484], ["Ge", "2a", 0, 0, 0.3826]], "relaxed_in": "r²SCAN", "starting_structure": "a calculated one from the Alexandria database"}, "values": {"plasma_frequency_eV": 4.9, "rms_fermi_velocity_1e5_m_per_s": 6.22, "resistivity_times_mean_free_path_1e-16_ohm_m2": 13.8, "lowest_plasma_frequency_eV": 4.57, "highest_plasma_frequency_eV": 5.31, "resistivity_times_mean_free_path_along_best_axis_1e-16_ohm_m2": 11.5, "resistivity_times_mean_free_path_along_worst_axis_1e-16_ohm_m2": 16.4}, "ground_state": {"method": "r²SCAN", "program": "dft", "energy_above_hull_meV_per_atom": 84, "magnetic_order": "none"}, "notes_on_the_results": {"notes": ["The plasma frequency is 5.31 eV along c, 4.80 along b and 4.57 along a, with a root mean square of 4.90. On their own k-mesh, these sums have 0.46 states per eV and atom at the Fermi level.", "The resistivity times λ is 11.5 × 10⁻¹⁶ Ω m² along c, 14.4 along b and 16.4 along a, with a harmonic mean of 13.8."]}, "run_times": {"this_property": ["r²SCAN single point with band energies, 3 runs (5 atoms, 480 k-points): from 19 s (bands at 152 k-points) to 39 s (bands at 320 k-points) on 4 vCPUs, summing to 89 s.", "BoltzTraP2, band interpolation and Boltzmann transport, 2 runs (5 atoms, 4 bands): 11 s (152 irreducible k-points) and 11 s (320 irreducible k-points) on 4 vCPUs (AMD EPYC).", "Together these used 7.4 vCPU-minutes."]}}